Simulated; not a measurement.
{"formula": "SrCaNi", "space_group": "P2_1/m", "property": "relaxed structure and formation energy", "method": {"name": "r²SCAN+rVV10", "program": "dft", "known_error": "On crystals of molecules or chains in our tests, it missed measured formation enthalpies by 0.07 eV per atom and volumes by 3% on average. Its competing phases and elements may have used any of our builds. Put on one zero, their energies agreed within 0.13 meV per atom in nine of ten, but about one magnetic run in fifty ended in another state."}, "notes": ["A learned potential took the relaxation's first steps, and DFT finished it. No distortion of lower symmetry was looked for, except any that an order of spins or orbitals brings, so the crystal may be unstable against one.", "The hull is built from a list of measured and predicted phases of these elements, in the same method. Most of those were relaxed by a learned potential and then loosely by DFT, which in a few left the potential's cell as it was.", "In our tests the cohesive energies of 22 transition metals missed by 0.4 eV per atom on average, and a compound carries its elements' errors in proportion.", "The states at the Fermi level are averaged over about 0.1 eV."], "caution": "Some of these results are doubtful; see the notes after them.", "values": {"formation_energy_eV_per_atom": 0.02, "energy_above_hull_meV_per_atom": 81, "cohesive_energy_eV_per_atom": 3.0, "band_gap_eV": 0.0, "states_at_fermi_level_per_eV_per_atom": 0.78, "unenhanced_sommerfeld_coefficient_mJ_per_K2_per_mol_of_atoms": 1.85, "density_g_per_cm3": 3.1, "volume_Å3_per_atom": 33.3, "magnetic_order": "antiferromagnetic", "kind_of_order_is_decided_in_this_method": false, "net_moment_μB_per_formula_unit": 0.0, "dimensions_of_bonding": 1, "is_polar": false, "nearest_neighbours_Å": {"Ni–Ni": 2.28, "Ca–Ni": 2.8, "Sr–Ni": 3.05}, "neighbours": {"Sr": "3 Ni (1 at 3.05 and 2 at 3.13 Å) and 3 Ca (2 at 3.86 and 1 at 3.94 Å)", "Ca": "3 Ni (1 at 2.80 and 2 at 2.95 Å) and 3 Sr (2 at 3.86 and 1 at 3.94 Å)", "Ni": "2 Ni at 2.28 Å (126° apart), 3 Ca (1 at 2.80 and 2 at 2.95 Å) and 3 Sr (1 at 3.05 and 2 at 3.13 Å)"}, "shortest_distances_of_other_pairs_Å": {"Ca–Ca": 4.0}, "lowest_mixture_of_other_formulas": [{"formula": "Ca3Ni2", "space_group": "C2/m", "share_of_atoms": 0.417, "formation_energy_eV_per_atom": -0.078, "structure_is_from": "our own calculations"}, {"formula": "Sr", "share_of_atoms": 0.333}, {"formula": "CaNi2", "space_group": "Fd-3m", "share_of_atoms": 0.25, "formation_energy_eV_per_atom": -0.113, "structure_is_from": "the Materials Project"}], "energy_above_that_mixture_meV_per_atom": 81}, "structure": {"cell": {"a": 6.64, "b": 4.048, "c": 7.997, "beta": 111.64}, "sites": [["Sr", "2e", 0.2502, 0.25, 0.1986], ["Ca", "2e", 0.2225, 0.25, 0.6983], ["Ni", "2e", 0.5841, 0.25, 0.0198]], "relaxed_in": "r²SCAN+rVV10", "before_relaxation": {"source": "a calculated one from the Alexandria database", "space_group": "P2_1/m", "cell": {"a": 6.469, "b": 4.103, "c": 8.035, "beta": 111.9}, "sites": [["Sr", "2e", 0.2394, 0.25, 0.1935], ["Ca", "2e", 0.2249, 0.25, 0.6988], ["Ni", "2e", 0.6028, 0.25, 0.0252]]}}, "notes_on_the_results": {"notes": ["The strongest bonds, judged by their lengths, form chains, and the shortest contact between those is Ca–Ca at 4.00 Å.", "The formation energy is relative to fcc Sr (ferromagnetic in r²SCAN+rVV10, unlike the real metal; the moments lower that metal by about 8 meV per Sr atom), fcc Ca and ferromagnetic fcc Ni.", "Another structure of this formula, one from Alexandria in space group P2_1/m too but with its atoms arranged differently, lies 36 meV per atom below the crystal. That structure has a formation energy of −0.016 eV per atom and 31.9 Å³ per atom, and is listed with 6 atoms in its primitive cell. On its own mesh of k-points, that structure's gap is zero in r²SCAN+rVV10.", "The magnetic order is undecided, since the lowest states are too close to rank with confidence. DFT often gives a metal weak moments that the real one lacks, so this one's may not be real.", "The Ca–Ca contact of 4.00 Å isn't counted as a bond, but is at most 5% longer than the bonds in Ca metal, so the crystal's bonding may well be three-dimensional after all."]}, "run_times": {"relaxation_and_ground_state": ["The learned potential PET-OMat, first guess at the structure, which DFT may not use (6 atoms): 13 s on 4 vCPUs (AMD EPYC).", "r²SCAN+rVV10 single point, 2 runs (6 atoms): 15 s (180 k-points, light settings) and 24 s (50 k-points, spin-polarised) on 4 vCPUs (Intel Xeon).", "r²SCAN+rVV10 single point, 15 runs (spin-polarised): from 11 s (12 atoms, 84 k-points, light settings) to 48 s (12 atoms, 216 k-points) on 16 vCPUs, summing to 5.4 min.", "r²SCAN+rVV10 relaxation, 2 runs (spin-polarised): 58 s (6 atoms, 200 k-points, 9 steps) and 74 s (12 atoms, 216 k-points, 3 steps) on 16 vCPUs (Intel Xeon).", "r²SCAN+rVV10 single point (6 atoms, 180 k-points, spin-polarised, light settings): 70 s on 16 vCPUs (Intel Xeon).", "r²SCAN+rVV10 single point with band energies (12 atoms, 216 k-points, bands at 190 k-points, spin-polarised): 49 s on 16 vCPUs (AMD EPYC).", "Together these used 2.6 vCPU-hours."]}}